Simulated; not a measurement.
{"material": "amorphous Hf₈₆Zr₁₄ oxide", "family": "amorphous high-κ oxides", "design": {"base": "Hf", "second": "Zr", "second_percent": 14, "third": null, "third_percent": 0, "fourth": null, "fourth_percent": 0, "nitrogen": 0}, "nominal_atomic_percent": {"Hf": 28.67, "O": 66.67, "Zr": 4.67}, "method": "One cell of this glass, which learned potentials quenched from the melt and DFT then relaxed. One cell's values scatter about the glass's. Springs kept the hot anions from pairing. So fast a quench leaves more disorder than a real glass has, and the composition may really crystallise or unmix. VASP then calculated the cells in r²SCAN+rVV10 at one k-point, without spin. A cell counts as relaxed if no force is over 0.15 eV/Å. A learned potential proposes how the ions follow a strain or a field, and directions in which it slides are pinned. That can leave one cell's modulus a fifth too high. The moduli are Voigt's averages, an upper bound. Neighbours are counted within 1.32 times the cation's usual distance to its three nearest anions, and their means are over the cations. The mean bond length averages each kind of bond's median. The formation energy is from the elements' crystals and molecules, whose runs had their own cutoff and k-meshes, with no correction. The electrons' responses are plain r²SCAN's. The spectrum is of independent electrons on a finer mesh, with the empty bands raised by HSE06's shift. Tauc's line is fitted where α is 30,000 to 200,000 per cm, and no gap is given where it ends well below the cells' lowest transitions. The index is at 633 nm, from ε∞ in a finite field, with that spectrum's dispersion.", "check_against_measurements": {"summary": "Against measurements on dense films and bulk glasses of oxides and oxynitrides, this method's mean error, and its root-mean-square error in a change, were: density 1% low and 5% (45 cases); Young's modulus 18% low and 21% (29 cases); index 1% high and 3% (34 cases); dielectric constant κ 3% low and 37% (76 cases); Tauc gap 13% low and 23% (31 cases, and 1 with no value). Over amorphous materials of all sorts, they were 1% high and 2% for 50 bond lengths, and 1% high and 13% for 53 coordination numbers. No formation energy or thermal conductivity was compared.", "properties": {"density": {"bar": "met", "least_change_taken_as_resolved": "12%"}, "Young's modulus": {"bar": "missed, with an error in a change of 21% (23% among films), against a bar of 11% and 64% for predicting no change", "least_change_taken_as_resolved": "26%"}, "refractive index": {"bar": "missed, with an error in a change of 4.1% among films, against a bar of 3.5% and 19% for predicting no change", "least_change_taken_as_resolved": "7%"}, "dielectric constant κ": {"bar": "missed, with an error in a change of 37% (45% among films), against a bar of 15% and 90% for predicting no change", "least_change_taken_as_resolved": "57%"}, "Tauc gap": {"bar": "missed, with an error in a change of 23%, against a bar of 9% and 39% for predicting no change", "least_change_taken_as_resolved": "26%"}, "mean bond length": {"bar": "missed, with an error in a change of 2.7% among films, against a bar of 2% and 22% for predicting no change", "least_change_taken_as_resolved": "4%"}, "mean coordination number": {"bar": "missed, with an error in a change of 13% (15% among films), against a bar of 10% and 69% for predicting no change", "least_change_taken_as_resolved": "17%"}}}, "atoms_in_the_cell": {"Hf": 29, "O": 68, "Zr": 5}, "density_g_per_cm3": 9.173, "youngs_modulus_gpa": 166.838, "mean_coordination": 6.618, "mean_bond_length_angstrom": 2.111, "formation_energy_ev_per_atom": -3.747, "static_dielectric_constant": 22.29, "refractive_index": 2.14, "tauc_gap_ev": 5.306, "bulk_modulus_gpa": 158.608, "shear_modulus_gpa": 62.973, "electronic_dielectric_constant": 4.441, "hse06_gap_between_levels_at_gamma_ev": 5.154, "failures": [], "structure_from_the_learned_potential": {"cubic_cell_side_angstrom": 10.714, "positions_angstrom": {"Hf": [[4.782, 0.659, 0.101], [1.268, 1.082, 1.093], [10.421, 9.795, 7.703], [4.766, 0.123, 6.904], [3.121, 2.197, 3.785], [4.597, 7.764, 1.922], [5.458, 10.627, 3.243], [0.033, 3.65, 9.748], [7.49, 8.959, 0.342], [0.149, 3.515, 6.129], [8.012, 0.494, 6.072], [0.191, 0.711, 4.625], [7.963, 4.633, 8.342], [7.551, 8.232, 7.639], [3.48, 5.483, 4.165], [7.574, 1.459, 9.385], [10.453, 3.771, 2.389], [5.234, 7.696, 5.587], [8.038, 5.284, 5.067], [2.565, 5.559, 7.608], [0.463, 6.34, 4.213], [10.451, 8.255, 1.682], [10.15, 6.956, 9.389], [2.434, 1.528, 8.66], [7.916, 5.783, 1.354], [5.036, 7.016, 9.44], [2.318, 9.225, 4.476], [5.282, 3.855, 10.029], [2.662, 4.638, 1.331]], "O": [[10.677, 10.324, 1.503], [6.373, 1.625, 6.288], [4.142, 3.904, 2.688], [1.659, 4.796, 3.319], [8.132, 0.197, 0.195], [8.936, 7.447, 0.412], [10.138, 1.9, 3.179], [3.936, 2.282, 9.939], [8.653, 6.572, 8.021], [6.283, 2.2, 0.321], [2.773, 0.01, 0.194], [3.902, 8.221, 0.009], [1.518, 2.368, 10.252], [3.865, 3.631, 5.108], [6.506, 8.493, 9.425], [6.698, 4.859, 6.639], [3.836, 1.888, 7.212], [9.132, 4.35, 6.678], [5.768, 9.849, 1.273], [9.779, 1.647, 6.037], [9.126, 8.835, 9.016], [1.869, 0.318, 3.412], [6.479, 3.088, 8.527], [1.08, 2.963, 7.873], [1.915, 2.656, 2.131], [8.472, 3.951, 2.041], [2.294, 7.234, 4.498], [6.209, 4.625, 1.113], [5.835, 0.432, 9.069], [8.992, 10.582, 4.238], [8.549, 9.132, 2.223], [4.513, 1.446, 2.163], [3.839, 9.249, 3.043], [3.947, 6.121, 6.052], [9.177, 5.161, 10.126], [6.727, 3.907, 4.22], [3.166, 7.234, 8.527], [5.033, 6.736, 3.761], [0.811, 5.431, 8.838], [6.452, 9.119, 4.122], [6.404, 5.516, 9.439], [0.336, 8.507, 3.619], [0.755, 8.158, 8.144], [7.848, 6.473, 3.244], [6.349, 7.264, 1.008], [1.335, 5.21, 5.995], [4.105, 4.37, 8.076], [9.977, 4.423, 4.325], [5.622, 7.384, 7.546], [3.871, 9.212, 5.85], [0.994, 10.042, 5.918], [9.554, 6.856, 5.179], [8.593, 0.413, 7.978], [3.422, 10.307, 8.365], [7.075, 1.213, 2.91], [8.919, 9.223, 6.291], [0.851, 7.999, 0.028], [10.126, 2.185, 0.798], [3.838, 5.227, 10.514], [6.473, 9.765, 6.653], [10.335, 6.296, 2.343], [4.357, 0.796, 4.726], [0.747, 4.587, 0.739], [8.996, 2.919, 8.996], [1.422, 2.329, 5.001], [0.954, 0.034, 8.916], [7.239, 7.244, 5.674], [3.14, 6.418, 2.083]], "Zr": [[8.917, 0.667, 2.078], [2.304, 8.924, 9.488], [6.22, 3.138, 2.466], [8.424, 8.385, 4.29], [5.281, 3.426, 6.565]]}}, "structure_relaxed_by_dft": {"cubic_cell_side_angstrom": 10.675, "positions_angstrom": {"Hf": [[4.754, 0.63, 0.105], [1.253, 1.081, 1.106], [10.369, 9.784, 7.681], [4.76, 0.13, 6.934], [3.106, 2.196, 3.774], [4.609, 7.736, 1.922], [5.427, 10.593, 3.234], [0.036, 3.621, 9.718], [7.495, 8.921, 0.309], [0.14, 3.497, 6.102], [7.971, 0.473, 6.006], [0.191, 0.706, 4.594], [7.931, 4.615, 8.315], [7.524, 8.205, 7.613], [3.484, 5.474, 4.138], [7.537, 1.453, 9.328], [10.434, 3.775, 2.384], [5.221, 7.688, 5.577], [8.004, 5.267, 5.063], [2.568, 5.548, 7.569], [0.466, 6.314, 4.219], [10.412, 8.211, 1.683], [10.126, 6.924, 9.353], [2.415, 1.538, 8.629], [7.896, 5.749, 1.327], [5.021, 6.99, 9.417], [2.321, 9.197, 4.481], [5.257, 3.835, 9.98], [2.653, 4.618, 1.321]], "O": [[10.628, 10.27, 1.488], [6.35, 1.613, 6.263], [4.131, 3.879, 2.67], [1.659, 4.793, 3.298], [8.101, 0.203, 0.176], [8.923, 7.405, 0.407], [10.117, 1.886, 3.139], [3.934, 2.262, 9.895], [8.625, 6.549, 8.003], [6.265, 2.174, 0.307], [2.753, 0.008, 0.214], [3.894, 8.21, 0.021], [1.557, 2.391, 10.239], [3.827, 3.627, 5.092], [6.463, 8.486, 9.379], [6.671, 4.857, 6.625], [3.816, 1.894, 7.183], [9.096, 4.344, 6.658], [5.764, 9.807, 1.268], [9.725, 1.64, 6.003], [9.074, 8.814, 9.011], [1.856, 0.312, 3.377], [6.451, 3.074, 8.483], [1.061, 2.945, 7.849], [1.886, 2.669, 2.135], [8.429, 3.915, 2.039], [2.298, 7.215, 4.485], [6.182, 4.606, 1.101], [5.794, 0.428, 8.988], [8.974, 10.533, 4.199], [8.511, 9.091, 2.197], [4.478, 1.42, 2.132], [3.83, 9.208, 3.047], [3.935, 6.103, 6.031], [9.144, 5.126, 10.101], [6.677, 3.879, 4.231], [3.144, 7.213, 8.508], [5.04, 6.722, 3.75], [0.812, 5.407, 8.798], [6.437, 9.089, 4.1], [6.395, 5.497, 9.411], [0.315, 8.465, 3.624], [0.734, 8.135, 8.116], [7.824, 6.447, 3.223], [6.337, 7.227, 0.966], [1.321, 5.196, 5.968], [4.102, 4.367, 8.056], [9.94, 4.397, 4.315], [5.602, 7.344, 7.523], [3.844, 9.189, 5.86], [0.991, 10.022, 5.912], [9.518, 6.814, 5.187], [8.537, 0.391, 7.925], [3.385, 10.285, 8.354], [7.048, 1.205, 2.921], [8.897, 9.185, 6.258], [0.856, 7.951, 0.039], [10.098, 2.186, 0.769], [3.833, 5.225, 10.476], [6.438, 9.706, 6.596], [10.288, 6.246, 2.344], [4.333, 0.804, 4.706], [0.743, 4.591, 0.73], [8.959, 2.893, 8.96], [1.415, 2.321, 4.98], [0.927, 0.058, 8.911], [7.216, 7.213, 5.656], [3.147, 6.4, 2.079]], "Zr": [[8.873, 0.663, 2.058], [2.286, 8.886, 9.47], [6.211, 3.131, 2.454], [8.404, 8.334, 4.262], [5.266, 3.414, 6.518]]}}, "run_times": ["melt and quench on the learned potential PET-MAD-S 1.6 (with VASP's single points, to correct its pressure), 6 runs (99 to 102 atoms): 6,508 to 8,771 s each on 4 vCPUs (AMD EPYC).", "r²SCAN+rVV10 relaxation in VASP, 6 runs (99 to 102 atoms): 244 to 1,533 s each on 16 vCPUs (AMD EPYC, Intel Xeon).", "r²SCAN response to a field in VASP, 4 runs (99 to 102 atoms): 1,252 to 1,990 s each on 16 vCPUs (AMD EPYC, Intel Xeon).", "r²SCAN+rVV10 force constants in VASP, 4 runs (99 to 102 atoms): 608 to 1,003 s each on 16 vCPUs (AMD EPYC, Intel Xeon).", "r²SCAN+rVV10 elastic constants in VASP, 6 runs (99 to 102 atoms): 886 to 2,136 s each on 16 vCPUs (AMD EPYC, Intel Xeon).", "HSE06 levels in VASP, 4 runs (99 to 102 atoms): 185 to 416 s each on 16 vCPUs (AMD EPYC, Intel Xeon).", "r²SCAN optical spectrum in VASP, 4 runs (99 to 102 atoms): 508 to 844 s each on 16 vCPUs (AMD EPYC, Intel Xeon)."]}